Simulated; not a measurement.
{"formula": "YGeSbO5", "space_group": "Pbca", "property": "relaxed structure and formation energy", "method": {"name": "r²SCAN", "program": "dft", "known_error": "On oxides and halides in our tests, it missed measured formation enthalpies by 0.07 eV per atom and volumes by 1% on average. Its competing phases and elements may have used any of our builds. Put on one zero, their energies agreed within 0.13 meV per atom in nine of ten, but about one magnetic run in fifty ended in another state."}, "notes": ["A learned potential took the relaxation's first steps, and DFT finished it. No distortion of lower symmetry was looked for, except any that an order of spins or orbitals brings, so the crystal may be unstable against one.", "The values with spin–orbit coupling rest on a further run, with no atom moved. All the others leave it out.", "The hull is built from a list of measured and predicted phases of these elements, in the same method. Most of those were relaxed by a learned potential and then loosely by DFT, which in a few left the potential's cell as it was.", "In our tests the cohesive energies of 22 transition metals missed by 0.4 eV per atom on average, and a compound carries its elements' errors in proportion.", "A label such as O1 counts that element's sites, in the structure's order.", "Our list of phases has no other structure of this formula, so none was compared.", "The gap in r²SCAN is typically 20 to 30% too narrow, by our tests."], "structure": {"cell": {"a": 5.301, "b": 15.16, "c": 10.972}, "sites": [["Y", "8c", 0.007, 0.052, 0.1407], ["Ge", "8c", 0.0116, 0.1, 0.5949], ["Sb", "8c", 0.057, 0.7342, 0.1525], ["O", "8c", 0.0661, 0.2018, 0.6711], ["O", "8c", 0.1404, 0.5238, 0.8116], ["O", "8c", 0.1723, 0.6252, 0.0352], ["O", "8c", 0.1934, 0.563, 0.5425], ["O", "8c", 0.2413, 0.1544, 0.2649]], "relaxed_in": "r²SCAN", "before_relaxation": {"source": "a guess, made by putting other elements into another crystal's structure, and relaxing or resizing it with learned potentials", "space_group": "Pbca", "cell": {"a": 5.309, "b": 15.154, "c": 10.999}, "sites": [["Y", "8c", 0.0055, 0.0518, 0.1408], ["Ge", "8c", 0.0094, 0.1001, 0.5946], ["Sb", "8c", 0.0605, 0.7342, 0.1523], ["O", "8c", 0.0627, 0.2027, 0.6688], ["O", "8c", 0.1433, 0.5253, 0.8104], ["O", "8c", 0.1761, 0.6258, 0.035], ["O", "8c", 0.1965, 0.5624, 0.5418], ["O", "8c", 0.2383, 0.1534, 0.2647]]}}, "values": {"formation_energy_eV_per_atom": -2.403, "energy_above_hull_meV_per_atom": 0, "cohesive_energy_eV_per_atom": 5.5, "band_gap_eV": 3.74, "gap_is_direct": false, "least_direct_gap_eV": 3.75, "density_g_per_cm3": 5.47, "volume_Å3_per_atom": 13.78, "magnetic_order": "none", "formation_energy_with_spin_orbit_eV_per_atom": -2.398, "band_gap_with_spin_orbit_eV": 3.71, "least_direct_gap_with_spin_orbit_eV": 3.73, "dimensions_of_bonding": 3, "is_polar": false, "nearest_neighbours_Å": {"Ge–O": 1.74, "Sb–O": 2.03, "Y–O": 2.28}, "neighbours": {"Y": "7 O at 2.28 to 2.41 Å", "Ge": "4 O at 1.74 to 1.78 Å [GeO₄ tetrahedron, angles 106 to 113°]", "Sb": "5 O at 2.03 to 2.26 Å", "O1": "1 Ge at 1.78 Å and 2 Sb at 2.23 and 2.26 Å", "O2 and O4": "1 Ge at 1.74 to 1.76 Å and 2 Y at 2.28 to 2.32 Å", "O3": "1 Ge at 1.77 Å, 1 Sb at 2.18 Å and 1 Y at 2.34 Å", "O5": "2 Sb at 2.03 and 2.19 Å and 2 Y at 2.34 and 2.41 Å"}, "shortest_distances_of_other_pairs_Å": {"Sb–Sb": 3.41, "Ge–Sb": 3.41, "Y–Y": 3.47, "Y–Ge": 3.47, "Y–Sb": 3.59, "Ge–Ge": 3.68}, "lowest_mixture_of_other_formulas": [{"formula": "Y2Ge2O7", "space_group": "Fd-3m", "share_of_atoms": 0.688, "formation_energy_eV_per_atom": -2.854, "structure_is_from": "the Materials Project"}, {"formula": "Sb2O3", "space_group": "Fd-3m", "share_of_atoms": 0.312, "formation_energy_eV_per_atom": -1.406, "structure_is_from": "the Materials Project"}], "energy_above_that_mixture_meV_per_atom": -2}, "notes_on_the_results": {"notes": ["Through its 7 O, Y shares edges with 3 Y and 2 Sb, and corners with 5 Ge and 1 Sb. Through its 4 O, Ge shares corners with 5 Y and 3 Sb. Through its 5 O, Sb shares edges with 2 Y and 2 Sb, and corners with 1 Y and 3 Ge.", "The formation energy is relative to hcp Y (ferromagnetic in r²SCAN, unlike the real metal; the moments lower that metal by about 40 meV per Y atom), diamond Ge, rhombohedral Sb and O₂ molecules.", "The relaxed crystal is itself among the listed phases, one built by analogy with a form of YBiGeO₅.", "No moments survive from a start with parallel spins.", "The band gap is indirect, from a point near k = (0.25, 0, 0) to Γ. At their nearest, the two edges' k-points lie 0.30 Å⁻¹ apart. The least direct gap lies at Γ. Here k is in the reciprocal axes of the conventional cell."]}, "run_times": {"relaxation_and_ground_state": ["The learned potential PET-MAD, first guess at the structure, which DFT may not use (64 atoms): 15 s on 4 vCPUs (Intel Xeon).", "r²SCAN single point, 2 runs (64 atoms): 25 s (48 k-points) and 26 s (16 k-points, spin-polarised) on 16 vCPUs (AMD EPYC).", "r²SCAN single point (64 atoms, 8 k-points): 30 s on 4 vCPUs (AMD EPYC).", "r²SCAN relaxation (64 atoms, 16 k-points, 5 steps): 26 s on 16 vCPUs (AMD EPYC).", "r²SCAN single point with band energies, 2 runs (64 atoms, 16 k-points): 19 s (bands at 11 k-points) and 73 s (bands at 40 k-points) on 16 vCPUs.", "r²SCAN+SOC single point with band energies (64 atoms, 8 k-points, bands at 13 k-points): 71 s on 16 vCPUs (AMD EPYC).", "Together these used 67 vCPU-minutes."]}}